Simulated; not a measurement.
{"material": "amorphous SiO₂/largely crystalline HfO₂ with an oxide layer of 50% La and 50% Lu, at 3.6×10¹⁴ cations/cm²", "family": "thinner and thicker dipole layers between amorphous silica and largely crystalline hafnia", "design": {"dopant": "Lu", "codopant": "La", "share": 50, "cations": 4}, "added_cations_1e14_per_cm2": {"La": 1.81, "Lu": 1.81}, "method": "Learned potentials made this structure. NEP89 quenched the two films, and PET-MAD relaxed them, and then, with every mass set to 25 u, melted the middle of the stack at 5000 K, held it at 3200 K for 4.5 ps, cooled it to 1400 K in 9 ps and then to 100 K, and relaxed it. r²SCAN at 500 eV (PAW, Γ point, dipole correction) then relaxed it for up to 12 steps, towards 0.12 eV/Å. Atoms tagged 0 stayed where the potentials put them, and those tagged 2 moved as one body. The undoped stacks' and crystalline oxides' values were calculated beforehand in the DFT code, with the same PAW files. A threshold shift is the vacuum step of a blank, which is the same stack with a layer of HfO₂, less this stack's. The blank's layer has as many cations as this one. What HSE06 adds to the blank is taken from a blank with eight. No cell was tested for whether bonds still join the silica to the hafnia.", "check_against_measurements": "At this dose the method failed its check. With La, Al and Y, mean shifts from the blank were 0.165 V off, where predicting no shift gives 0.166, though the three came out in the measured order. From the stack with no layer, which wasn't the check's zero, they were 0.05 V off. The measured values were interpolated or scaled from other doses, and the other elements and quantities are unchecked at this one. Measured with La alone, in other stacks: −55 mV for each 10¹⁴/cm² (Suarez-Segovia et al., IEEE Electron Device Letters), and −0.35 V from a cap of unknown dose (Sato et al., VLSI Symposium 2008). No measured shift was compared for Lu.", "limits": "There is no silicon channel, gate metal or fixed charge, and the layer was put at the interface by hand. The potentials have no explicit long-range electrostatics. PET-MAD's energies favour large dipoles more than r²SCAN's do, so it probably exaggerates differences between layers. The slab's free faces can set its gap. The melt's height is fixed by an assumed volume for each oxide, which the added thickness mostly repeats.", "note": "This is one small glass. Its step scatters from glass to glass by 0.6 to 1.2 V, depending on the layer, so only the mean of many is a prediction. A state's shares are as the DFT code divides it among the atoms, and another division would give other shares.", "zero_of_the_shifts": "The blank only adds HfO₂ to HfO₂, which should shift nothing, yet its vacuum step lies 0.21 ± 0.05 V from that of the stack with no layer, for an unknown cause. So the zero of these shifts is unsure by about that much, and those from the blank were mostly more negative than the measured ones.", "threshold_shift_of_all_cells_V": {"mean": -0.319, "standard_error": 0.07, "cells": 128, "mean_from_the_stack_with_no_layer": -0.106}, "r2SCAN": {"vacuum_step_hafnia_less_silica_eV": -0.17, "slab_gap_eV": 3.543, "highest_filled_state_shares": {"Si": 0.0, "O": 0.95, "Hf": 0.05, "Lu": 0.0, "La": 0.0}, "lowest_empty_state_shares": {"Si": 0.06, "O": 0.53, "Hf": 0.02, "Lu": 0.23, "La": 0.16}, "threshold_shift_V": -2.237, "largest_force_left_eV_per_angstrom": 0.063, "dopants": {"La": {"effective_coordination_number": 5.29, "oxygen_bond_angstrom": 2.382, "share_of_its_oxygens_on_Si": 0.33, "share_of_its_oxygens_on_Hf": 0.83}, "Lu": {"effective_coordination_number": 4.55, "oxygen_bond_angstrom": 2.186, "share_of_its_oxygens_on_Si": 0.4, "share_of_its_oxygens_on_Hf": 0.9}}, "Si_O_Si_bridges": 42, "oxygens_on_one_Si": 12, "O_O_bonds": 0}, "structure_from_the_learned_potentials": {"cell_angstrom": [10.5, 10.5, 28.0], "elements": "Si O O O O O Si O O O O O Si Si O Si O O O Si O O O Si O Si Si Si O O Si Si O Si Si Si O O O Si Si O Si O O Si O O O O O Si O Si O O O O Si O Si O Si O O O O O O O O O O O O O O O Hf Hf O O O O O Hf Hf Hf Hf O O O O O O O Hf O Hf Hf O Hf O Hf Hf O O O O O Hf O O O O O O Hf O O O Hf O O Hf Hf O Hf O O Hf O Hf Hf O Hf O O O O O O Hf Hf O Lu O O O O La O Lu La", "tags": "1101111100111111100001001000011101100010000010000010101010100010111001111112221212212121112122112122222122211121121221121211111222122122111222111111111111", "positions_angstrom": [[9.667, 2.672, 11.413], [0.721, 6.156, 12.841], [5.498, 1.942, 7.751], [5.499, 7.638, 11.736], [6.776, 3.934, 10.735], [3.552, 7.717, 9.977], [2.439, 6.668, 9.438], [0.232, 2.32, 12.531], [8.62, 5.064, 6.652], [3.021, 6.167, 7.958], [3.077, 1.383, 12.308], [9.369, 4.228, 11.085], [4.856, 8.456, 10.515], [6.698, 2.85, 11.928], [6.145, 6.456, 14.07], [8.088, 0.359, 16.299], [7.652, 6.09, 11.824], [2.45, 4.68, 5.749], [6.457, 4.384, 7.98], [3.416, 8.642, 6.213], [3.221, 0.674, 7.391], [8.182, 5.76, 9.254], [1.993, 8.897, 7.008], [6.089, 3.212, 6.929], [1.707, 8.227, 14.354], [8.752, 9.887, 7.274], [2.376, 6.126, 6.443], [6.188, 8.374, 7.764], [5.011, 3.895, 5.926], [3.785, 1.641, 9.849], [2.11, 5.402, 12.287], [4.22, 1.004, 11.244], [9.232, 0.253, 5.974], [8.006, 5.03, 10.675], [0.61, 6.998, 14.245], [0.744, 7.982, 7.535], [3.233, 3.182, 7.744], [9.786, 8.64, 7.446], [1.077, 7.505, 9.068], [7.53, 5.58, 7.768], [8.826, 3.444, 6.553], [0.48, 1.343, 7.592], [0.002, 1.269, 6.032], [3.533, 9.895, 5.182], [2.141, 5.573, 10.619], [3.462, 3.5, 6.145], [7.404, 2.807, 6.081], [4.726, 8.61, 7.146], [8.807, 0.345, 8.593], [3.287, 2.171, 5.238], [6.691, 3.783, 16.853], [3.953, 1.818, 8.293], [0.863, 5.911, 15.437], [2.821, 0.724, 5.785], [2.19, 3.799, 12.759], [9.991, 2.781, 5.625], [5.669, 1.6, 11.714], [9.069, 2.975, 8.095], [6.686, 7.078, 12.645], [6.768, 6.92, 7.345], [9.789, 1.638, 8.652], [0.836, 6.633, 6.605], [1.788, 2.228, 13.002], [7.237, 9.408, 7.1], [4.449, 9.914, 11.132], [10.265, 1.883, 10.143], [9.789, 7.859, 14.7], [3.229, 7.18, 5.532], [1.272, 0.677, 5.271], [0.585, 5.569, 18.413], [6.455, 3.433, 13.38], [6.009, 8.59, 9.368], [9.571, 3.732, 17.324], [8.035, 5.426, 19.079], [3.824, 1.695, 19.163], [10.136, 5.411, 22.769], [2.079, 5.417, 22.808], [7.647, 3.669, 21.0], [6.446, 4.532, 15.063], [0.931, 0.161, 22.388], [9.938, 10.35, 13.466], [10.173, 3.66, 20.811], [2.08, 8.91, 22.808], [8.845, 7.332, 17.138], [4.881, 5.423, 22.75], [2.677, 1.318, 17.608], [3.511, 8.915, 21.273], [0.424, 3.358, 18.777], [5.725, 0.529, 18.876], [4.524, 8.797, 15.283], [4.882, 1.922, 22.751], [0.802, 8.745, 18.438], [10.173, 7.163, 20.812], [4.922, 7.167, 20.791], [6.285, 7.192, 16.927], [9.09, 2.119, 19.234], [8.764, 5.418, 21.296], [3.123, 7.127, 16.993], [8.764, 1.918, 21.295], [0.931, 7.163, 22.39], [7.649, 7.17, 21.0], [6.172, 0.171, 22.383], [4.881, 8.92, 22.747], [4.632, 8.486, 17.385], [0.933, 3.662, 22.39], [2.393, 0.163, 20.99], [4.921, 3.666, 20.795], [7.513, 0.588, 17.757], [3.79, 2.104, 16.122], [3.33, 5.566, 19.212], [6.174, 3.67, 22.383], [8.262, 5.508, 15.35], [8.691, 8.927, 19.244], [7.321, 5.42, 22.813], [4.574, 0.023, 17.298], [2.396, 3.666, 20.993], [10.136, 8.919, 22.767], [0.549, 9.877, 14.965], [9.725, 10.455, 16.529], [2.083, 1.912, 22.808], [7.878, 1.444, 15.146], [6.174, 7.17, 22.38], [6.097, 8.925, 18.806], [3.435, 8.652, 19.102], [7.486, 7.428, 18.659], [7.719, 7.526, 15.34], [3.331, 6.141, 12.959], [3.512, 1.915, 21.276], [7.324, 1.922, 22.818], [7.645, 0.172, 21.001], [7.758, 3.467, 18.509], [7.321, 8.922, 22.814], [3.512, 5.418, 21.275], [10.139, 10.226, 18.625], [2.393, 7.166, 20.988], [8.763, 8.921, 21.294], [2.096, 3.311, 17.729], [4.635, 5.001, 15.647], [6.204, 2.438, 19.018], [4.92, 0.168, 20.794], [10.141, 1.912, 22.764], [10.172, 0.159, 20.809], [2.074, 7.134, 18.717], [9.913, 5.649, 16.765], [2.096, 10.306, 16.301], [3.76, 6.825, 14.868], [7.487, 9.505, 15.599], [0.898, 1.324, 18.616], [7.581, 8.251, 13.264], [1.71, 1.215, 14.278], [4.351, 4.044, 17.841], [8.182, 2.072, 11.839], [3.712, 0.323, 15.07], [7.833, 0.067, 13.316]]}, "structure_after_r2SCAN": {"cell_angstrom": [10.5, 10.5, 28.0], "elements": "Si O O O O O Si O O O O O Si Si O Si O O O Si O O O Si O Si Si Si O O Si Si O Si Si Si O O O Si Si O Si O O Si O O O O O Si O Si O O O O Si O Si O Si O O O O O O O O O O O O O O O Hf Hf O O O O O Hf Hf Hf Hf O O O O O O O Hf O Hf Hf O Hf O Hf Hf O O O O O Hf O O O O O O Hf O O O Hf O O Hf Hf O Hf O O Hf O Hf Hf O Hf O O O O O O Hf Hf O Lu O O O O La O Lu La", "tags": "1101111100111111100001001000011101100010000010000010101010100010111001111112221212212121112122112122222122211121121221121211111222122122111222111111111111", "positions_angstrom": [[9.903, 2.793, 11.387], [0.995, 6.31, 12.851], [5.498, 1.942, 7.751], [5.715, 7.669, 11.714], [6.982, 4.046, 10.786], [3.65, 7.795, 9.978], [2.524, 6.735, 9.45], [0.558, 2.474, 12.419], [8.62, 5.064, 6.652], [3.021, 6.167, 7.958], [3.371, 1.541, 12.33], [9.604, 4.335, 10.991], [4.974, 8.495, 10.556], [6.913, 2.938, 11.957], [6.458, 6.537, 14.048], [8.524, 0.516, 16.292], [7.941, 6.236, 11.792], [2.45, 4.68, 5.749], [6.457, 4.384, 7.98], [3.416, 8.642, 6.213], [3.221, 0.674, 7.391], [8.248, 5.803, 9.208], [1.993, 8.897, 7.008], [6.089, 3.212, 6.929], [2.049, 8.376, 14.358], [8.752, 9.887, 7.274], [2.376, 6.126, 6.443], [6.188, 8.374, 7.764], [5.011, 3.895, 5.926], [3.872, 1.603, 9.845], [2.369, 5.541, 12.316], [4.446, 1.069, 11.242], [9.232, 0.253, 5.974], [8.211, 5.13, 10.668], [0.93, 7.169, 14.249], [0.744, 7.982, 7.535], [3.233, 3.182, 7.744], [9.786, 8.64, 7.446], [1.135, 7.536, 9.069], [7.53, 5.58, 7.768], [8.826, 3.444, 6.553], [0.48, 1.343, 7.592], [0.002, 1.269, 6.032], [3.533, 9.895, 5.182], [2.321, 5.644, 10.64], [3.462, 3.5, 6.145], [7.404, 2.807, 6.081], [4.726, 8.61, 7.146], [8.807, 0.345, 8.593], [3.287, 2.171, 5.238], [7.104, 3.93, 16.871], [3.953, 1.818, 8.293], [1.224, 6.081, 15.434], [2.821, 0.724, 5.785], [2.478, 3.955, 12.812], [9.991, 2.781, 5.625], [5.918, 1.685, 11.604], [9.069, 2.975, 8.095], [6.946, 7.194, 12.632], [6.768, 6.92, 7.345], [9.789, 1.638, 8.652], [0.836, 6.633, 6.605], [2.078, 2.386, 13.015], [7.237, 9.408, 7.1], [4.627, 9.965, 11.188], [10.322, 1.89, 10.119], [10.099, 8.003, 14.68], [3.229, 7.18, 5.532], [1.272, 0.677, 5.271], [1.015, 5.742, 18.386], [6.633, 3.472, 13.417], [6.067, 8.636, 9.353], [10.003, 3.892, 17.326], [8.47, 5.597, 19.068], [4.28, 1.849, 19.158], [10.606, 5.59, 22.78], [2.549, 5.596, 22.82], [8.117, 3.848, 21.012], [6.802, 4.634, 15.079], [1.401, 0.34, 22.4], [10.389, 10.468, 13.435], [10.643, 3.84, 20.823], [2.55, 9.089, 22.82], [9.233, 7.499, 17.13], [5.351, 5.602, 22.762], [3.108, 1.468, 17.623], [3.981, 9.094, 21.285], [0.864, 3.539, 18.777], [6.16, 0.692, 18.878], [4.93, 8.929, 15.27], [5.352, 2.101, 22.763], [1.238, 8.936, 18.445], [10.643, 7.342, 20.824], [5.392, 7.346, 20.803], [6.681, 7.342, 16.949], [9.546, 2.292, 19.247], [9.234, 5.598, 21.308], [3.515, 7.312, 16.998], [9.234, 2.098, 21.307], [1.401, 7.342, 22.402], [8.119, 7.35, 21.012], [6.642, 0.35, 22.395], [5.351, 9.099, 22.759], [5.05, 8.648, 17.385], [1.403, 3.841, 22.402], [2.863, 0.342, 21.002], [5.391, 3.845, 20.807], [7.95, 0.777, 17.745], [4.214, 2.26, 16.126], [3.777, 5.752, 19.224], [6.644, 3.849, 22.395], [8.609, 5.657, 15.353], [9.133, 9.098, 19.252], [7.791, 5.599, 22.824], [5.009, 0.183, 17.283], [2.866, 3.845, 21.005], [10.606, 9.098, 22.779], [0.974, 10.067, 14.976], [10.156, 10.627, 16.528], [2.553, 2.091, 22.82], [8.325, 1.588, 15.123], [6.644, 7.349, 22.392], [6.534, 9.109, 18.793], [3.876, 8.826, 19.106], [7.92, 7.608, 18.678], [8.056, 7.66, 15.339], [3.601, 6.292, 12.955], [3.982, 2.094, 21.288], [7.794, 2.101, 22.83], [8.115, 0.351, 21.013], [8.202, 3.622, 18.517], [7.791, 9.101, 22.826], [3.982, 5.597, 21.287], [10.567, 10.406, 18.633], [2.863, 7.345, 21.0], [9.233, 9.1, 21.306], [2.542, 3.46, 17.753], [5.028, 5.149, 15.683], [6.668, 2.588, 19.063], [5.39, 0.348, 20.806], [10.611, 2.091, 22.776], [10.642, 0.338, 20.821], [2.508, 7.306, 18.739], [10.286, 5.813, 16.773], [2.54, 10.471, 16.281], [4.105, 6.954, 14.885], [7.921, 9.656, 15.606], [1.332, 1.494, 18.607], [7.81, 8.395, 13.238], [2.021, 1.416, 14.312], [4.79, 4.178, 17.891], [8.433, 2.235, 11.907], [4.162, 0.49, 15.073], [8.292, 0.177, 13.314]]}, "run_times": ["melt and quench of 2 cells with the learned potential PET-MAD, 64 runs (154 atoms): 2,233 to 4,545 s each on 4 vCPUs (AMD EPYC, Intel Xeon).", "r²SCAN relaxation, 128 runs (154 atoms): 103 to 852 s each on 16 vCPUs (AMD EPYC, Intel Xeon).", "HSE06 single point, 4 runs (154 atoms): 422 to 694 s each on 16 vCPUs (AMD EPYC)."]}